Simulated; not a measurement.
{"step": "Hf(CH3O)(MeCp)2N* → Hf(MeCp)2N* + CH3O*", "abbreviations": {"MeCp": "methylcyclopentadienyl, C6H7"}, "face": "HfN(100)", "about": "Part of a network of reactions for the thermal atomic layer deposition of HfN on itself. The slab was cut from the crystal at rev-vdW-DF2's lattice (a = 4.529 Å), and is 6.9 Å thick, with its lowest 50% of atoms held and Hf and N outermost. In rev-vdW-DF2 it had the lowest surface energy of 6 endings with the film's own formula, of 6 low-index faces that aren't polar, each in its smallest cell. In rev-vdW-DF2's tests of this slab with Cl, CO and an adatom, a finer k-mesh than the energies' moved an energy of adsorption by up to 0.02 eV (1.1%), a wider cell (where the site was the same) by 0.01 eV (0.6%), and more held layers by 0.07 eV (3.0%), where the percentages are of those energies' mean size. Its low work function can bring the program's warning of density in the vacuum, but 7.5 Å more vacuum moved the energies of NH₃, NH₂ and Br by at most 0.001 eV (0.1% of their binding). Vibrations are taken on a rigid slab, so by the reduced mass the stretch of a bond to one of its N, other than H's, can be a quarter or more too low.", "method": "Plane-wave PAW DFT in our DFT code. rev-vdW-DF2 made the structures and vibrations, from starts that learned potentials proposed, and r²SCAN+rVV10, optB88-vdW and RPBE are single points on those structures. optB88-vdW is close kin to rev-vdW-DF2, so their agreement shows little, and RPBE has no dispersion, so it binds large fragments too weakly. A star marks what is adsorbed. Each fragment is alone in its cell on a clean face, where a film that grows is crowded and rough. Energies are electronic, with no zero-point energy unless they say so. The slab is Hf60N60, with its lowest 60 atoms held, in a cell of 1.54 nm² by 27.5 Å, with a dipole correction. Its k-mesh is 2×2 shifted for structures and 3×3 shifted for energies, which are extrapolated from a Gaussian smearing of 0.2 eV. Each energy had a search for lower electronic states. rev-vdW-DF2's also tested for a magnet, and the other methods have spin only where it found one. Wavenumbers are with the slab held still, so by the reduced mass the stretch of a bond to one of its atoms is too low, by up to about half where that atom is much the lighter. Reactants and products are each at their lowest found, and apart, from runs that aren't among those timed here. Atoms count as bonded within 1.22 times the sum of their covalent radii plus 0.1 Å, and hollows of different stacking aren't told apart.", "search": "The learned potential PET-MAD began 18 scans and 40 guesses with the bonds half made, and refined the lowest, which it also tried at 24 other places. Another learned potential climbed from 32 copies of the lowest tops. DFT tried 3 of the lowest paths, and a lower one may exist. Moves between sites and conformers are taken to be faster than the step. One calculator jumped between all these structures, which is the likely cause of any warning on its trajectory's energy.", "known_errors": ["Against 15 barriers of small molecules on Ru, Rh, Ir and NiAl, derived from measurements (three are those of functionals that match molecular beams, one of them RPBE), the mean absolute error was 0.41 eV (46% of the mean size) in rev-vdW-DF2, 0.50 (55%) in r²SCAN+rVV10, 0.35 (39%) in optB88-vdW and 0.16 (18%) in RPBE. On average rev-vdW-DF2 put the 7 from the gas 0.56 eV (77%) too low, the 5 splittings on the surface 0.29 eV (31%) too low and the 3 recombinations 0.28 eV (22%) too high. In rev-vdW-DF2, 29 differences between them of over 0.2 eV (0.87 on average) were 58% off, and 86% had the right sign. So rev-vdW-DF2 missed our pass mark (0.2 eV and 25%, with differences under 50% off and 85% right in sign). RPBE met it. Trends between faces are barely tested. No measured case had a halogen, a precursor or a large ligand, or was on Mo or a silicide.", "In all 26 whole reactions that were checked against tabulated enthalpies (of metal halides, carbonyls and RuO₄), all four methods put the way from the gaseous precursor to the film too far uphill, by a mean 1.6 to 1.9 eV a molecule (47% to 57% of the mean size). Their spread doesn't show this error, and how it's shared among the steps is unknown.", "A random 162 steps were searched again on PET-MAD alone, about three times as hard and from another seed. In rev-vdW-DF2 its top was over 0.1 eV lower (about 14% of a typical barrier) in 24, and that much higher in 11. Only 10 of the lower ones were converged saddles that lead to the products, and those were at most 0.5 eV lower.", "As a test of the program alone, VASP made r²SCAN+rVV10 single points on the same structures for 1099 steps of smaller fragments without spin. Its barriers differed from our DFT code's by a mean 0.004 eV (0.6% of their mean size), and by at most 0.03."], "outcome": "The top is a saddle that was converged on DFT's forces, with a negative curvature along its mode. DFT relaxations from its two sides gave the structures before and after it. Those could stop at 0.05 eV/Å, so either may be a shelf and no true minimum.", "top_above_the_reactants_eV": {"rev-vdW-DF2": 1.25, "r²SCAN+rVV10": 1.34, "optB88-vdW": 1.24, "RPBE": 0.91, "range": "0.43 eV, 36% of their mean size (0.10 eV without RPBE)"}, "reaction_energy_eV": {"rev-vdW-DF2": 0.13, "r²SCAN+rVV10": 0.05, "optB88-vdW": 0.17, "RPBE": 0.4, "range": "0.35 eV, 187% of their mean size (0.12 eV without RPBE)", "signs": "agree"}, "rates": {"about": "By transition-state theory, at kT/h over the highest in free energy of the top and the two sides, with no tunnelling, diffusion or count of equivalent paths. Where two fragments meet, a constant is per site, and is to be multiplied by both coverages. The adsorbate's atoms vibrate harmonically on a rigid slab, with imaginary modes and those under 50 cm⁻¹ raised to that, which understates the entropy of what is loosely bound.", "°C": [200, 300, 400], "forward": {"rev-vdW-DF2_zero_point_change_to_the_top_eV": -0.04, "rev-vdW-DF2_prefactor_over_the_top_at_300_°C_per_s": "3.6e+13", "log10_rate_constant_per_s": {"rev-vdW-DF2": [0.6, 2.9, 4.6], "r²SCAN+rVV10": [-0.4, 2.1, 3.8], "optB88-vdW": [0.7, 3.0, 4.6], "RPBE": [4.3, 6.0, 7.1], "range": [4.7, 3.9, 3.3], "range_without_RPBE": [1.1, 0.9, 0.8]}}, "backward": {"rev-vdW-DF2_zero_point_change_to_the_top_eV": 0.12, "rev-vdW-DF2_prefactor_over_the_top_at_300_°C_per_s": "6.6e+11", "log10_rate_constant_per_s": {"rev-vdW-DF2": [-1.4, 0.9, 2.5], "r²SCAN+rVV10": [-3.2, -0.6, 1.2], "optB88-vdW": [-0.8, 1.4, 2.9], "RPBE": [5.2, 6.3, 7.1], "range": [8.4, 6.9, 5.9], "range_without_RPBE": [2.4, 2.0, 1.7]}}}, "in_rev-vdW-DF2": {"apart": {"Hf(CH3O)(MeCp)2N*": "Hf to 1 Hf; O to 1 Hf; N to 1 Hf", "Hf(MeCp)2N*": "Hf to 4 Hf and 1 N; C to 1 Hf (×3); N to 1 Hf", "CH3O*": "O to 1 Hf"}, "along_the_path": {"before": {"eV_against_the_top_on_the_structures_mesh": -0.69, "parting_Hf1–O32_Å": 2.22, "bonded": "Hf to 1 Hf; O to 1 Hf; N to 1 Hf"}, "top": {"eV_against_the_top_on_the_structures_mesh": 0.0, "parting_Hf1–O32_Å": 3.37, "bonded": "Hf to 1 Hf; O to 1 Hf; N to 1 Hf"}, "after": {"eV_against_the_top_on_the_structures_mesh": -0.23, "parting_Hf1–O32_Å": 4.45, "bonded": "Hf to 1 Hf; O to 1 Hf; N to 1 Hf"}}, "at_the_top": {"bonds_to_the_slab_Å": {"Hf1–Hf(s)": [3.64], "O32–Hf(s)": [2.04], "N33–Hf(s)": [1.96]}, "own_bonds_Å": {"Hf1–C6": 2.52, "C2–C6": 1.49, "Hf1–C7": 2.57, "C6–C7": 1.43, "Hf1–C9": 2.6, "C7–C9": 1.41, "Hf1–C11": 2.52, "C9–C11": 1.42, "Hf1–C13": 2.49, "C6–C13": 1.42, "C11–C13": 1.42, "Hf1–C19": 2.59, "C15–C19": 1.5, "Hf1–C20": 2.49, "C19–C20": 1.43, "Hf1–C22": 2.54, "C20–C22": 1.43, "Hf1–C24": 2.56, "C22–C24": 1.41, "Hf1–C26": 2.58, "C19–C26": 1.42, "C24–C26": 1.43, "C28–O32": 1.4, "Hf1–N33": 1.92}, "bader_charge_e": -1.47, "bader_charges_e": {"Hf1": 2.01, "C2": -0.02, "C6": -0.12, "C7": -0.16, "C9": -0.14, "C11": -0.16, "C13": -0.15, "C15": 0.01, "C19": -0.08, "C20": -0.19, "C22": -0.13, "C24": -0.17, "C26": -0.2, "C28": 0.53, "O32": -1.19, "N33": -1.49}, "work_function_eV": {"clean": 2.87, "with_it": 2.77}, "d_band_centre_of_the_bonded_atoms_when_clean_eV": 1.44, "moment_of_the_cell_μB": 0.32, "largest_move_of_a_slab_atom_Å": 0.49, "wavenumbers_cm-1": "81i 41 43 49 60 62 78 84 93 102 133 145 160 164 174 199 221 225 230 238 257 275 293 316 328 336 350 389 408 591 602 604 605 626 642 750 754 762 779 802 817 824 838 845 855 870 922 926 959 997 1017 1021 1029 1033 1034 1043 1053 1057 1065 1123 1138 1211 1218 1231 1245 1319 1323 1339 1355 1373 1383 1387 1404 1407 1424 1429 1431 1439 1441 1472 1484 1485 2794 2801 2834 2864 2901 2901 2944 2950 3001 3050 3121 3126 3128 3138 3146 3155 3158", "structure_Å": "Hf1 0.00 0.00 3.68; C2 2.32 2.46 2.76; H3 1.47 2.81 2.14; H4 2.92 3.35 3.02; H5 2.99 1.78 2.21; C6 1.78 1.76 3.97; C7 2.34 0.59 4.56; H8 3.21 0.06 4.18; C9 1.59 0.27 5.71; H10 1.76 -0.57 6.38; C11 0.53 1.22 5.82; H12 -0.23 1.25 6.60; C13 0.67 2.15 4.75; H14 0.01 2.99 4.54; C15 -3.52 -0.40 3.08; H16 -3.15 0.37 2.37; H17 -4.17 -1.13 2.54; H18 -4.15 0.11 3.83; C19 -2.35 -1.08 3.72; C20 -1.90 -0.84 5.05; H21 -2.38 -0.18 5.77; C22 -0.83 -1.74 5.33; H23 -0.30 -1.83 6.28; C24 -0.54 -2.46 4.15; H25 0.23 -3.22 4.02; C26 -1.49 -2.05 3.16; H27 -1.57 -2.49 2.16; C28 3.09 -2.38 2.94; H29 2.58 -3.32 2.61; H30 4.18 -2.56 2.89; H31 2.81 -2.22 4.00; O32 2.70 -1.29 2.14; N33 -0.80 1.08 2.30; Hf(s) -0.91 1.18 0.35; Hf(s) 2.95 -1.14 0.12"}}, "notes": ["Whatever has over nine atoms other than H is in a wider cell than the rest. Each energy is taken against its own cell's clean slab."], "doubts": ["Some of these results are doubtful; see the notes after them."], "notes_on_the_results": {"doubts": ["Hf(MeCp)2N* has a ring that lies on the slab, and holds its Hf by only one carbon, so it's well on the way to splitting."]}, "run_times": ["a search for a fragment's poses with the learned potential PET-MAD (153 atoms): 1,199 s on 16 vCPUs (AMD EPYC).", "a search for a step's saddles with the learned potential PET-MAD (153 atoms): 3,710 s on 16 vCPUs (Intel Xeon).", "rev-vdW-DF2 search for a saddle and its ends in our DFT code, with the learned potential PET-MAD choosing the steps, 2 runs (153 atoms): 4,200 to 9,798 s each on 16 vCPUs (Intel Xeon).", "rev-vdW-DF2 relaxation of a slab in our DFT code (120 atoms): 125 s on 16 vCPUs (AMD EPYC).", "a run of our DFT code that needed more memory (120 atoms): 345 s on 16 vCPUs (AMD EPYC).", "rev-vdW-DF2 single point on a slab in our DFT code, with a search for lower electronic states, 2 runs (120 to 153 atoms): 938 to 1,102 s each on 32 vCPUs (AMD EPYC, Intel Xeon).", "r²SCAN+rVV10 single point on a slab in our DFT code, with a search for lower electronic states (120 atoms): 994 s on 16 vCPUs (Intel Xeon).", "optB88-vdW single point on a slab in our DFT code, with a search for lower electronic states (120 atoms): 323 s on 16 vCPUs (Intel Xeon).", "RPBE single point on a slab in our DFT code, with a search for lower electronic states (120 atoms): 226 s on 16 vCPUs (Intel Xeon).", "rev-vdW-DF2 single point on a slab in our DFT code, with a search for lower electronic states (120 atoms): 122 s on 16 vCPUs (AMD EPYC).", "searches for saddles and their ends with a learned potential, and not DFT (153 atoms): 43 s on one shared H100.", "r²SCAN+rVV10 single point on a slab in our DFT code, with a search for lower electronic states (153 atoms): 1,022 s on 32 vCPUs (AMD EPYC).", "optB88-vdW single point on a slab in our DFT code, with a search for lower electronic states (153 atoms): 692 s on 32 vCPUs (AMD EPYC).", "RPBE single point on a slab in our DFT code, with a search for lower electronic states (153 atoms): 531 s on 32 vCPUs (AMD EPYC).", "rev-vdW-DF2 force constants of an adsorbate by finite differences in our DFT code, 6 runs (153 atoms): 2,253 to 9,434 s each on 16 vCPUs (AMD EPYC, Intel Xeon)."]}